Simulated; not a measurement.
{"series": "abstraction by a radical, as the face changes (reaction: H(g) + CH₃* → CH₄(g); crystal: 4H-SiC; cover of the other sites: H; other atom's group: H)", "what_changes": "the face", "about": "These values are gathered from the members' own records, and the series may have further members that aren't given here. A pair of members is compared in the methods that have both. The methods disagree on it if two put it in opposite orders, each by more than any stated margin, and it's otherwise too close to tell if one is within that margin. Signs are counted likewise. A percentage is null where the mean size is within the margin. Agreement between methods doesn't show that they're right.", "quantities": [{"quantity": "the barrier from the lowest earlier minimum on the surface to the saddle, in eV", "methods_and_checks": ["Plane-wave PAW DFT on slabs in the DFT code, with no zero-point terms. A learned potential proposed the structures, r²SCAN+rVV10 converged them, and any other method is a single point on those. This sort of step missed our check against measurements. Against 3 measured activation energies for an H atom to take hydrogen from silicon or diamond, with zero-point terms added and the lowest of our mechanisms for each, r²SCAN+rVV10 was off by 0.15 eV on average (131% of their mean size), and too low in each. Most of that error is diamond's, as silicon has almost no barrier. RPBE has no dispersion term, so can put a state that dispersion binds, as it does a large adsorbed molecule, far too high. The methods' agreement is therefore also counted without it. A value “on a cluster” is a hybrid's on the slab, corrected to the named method on a cluster that is cut from it, and so isn't independent of that hybrid's."], "members": [{"member": "(000-1) with bilayer steps, at a surface Si atom at a step's edge", "note": "Its radical was aimed by rule.", "r²SCAN+rVV10": 0.79, "CCSD(T) on a cluster": 1.05, "HSE06-D3(BJ)": 0.89, "rev-vdW-DF2": 0.67, "RPBE": 0.61, "ωB97M-V": 1.04}, {"member": "(0001) with bilayer steps, at a surface C atom at a step's edge", "note": "Its radical was aimed by rule.", "r²SCAN+rVV10": 0.9, "CCSD(T) on a cluster": 1.03, "HSE06-D3(BJ)": 1.03, "rev-vdW-DF2": 0.85, "RPBE": 0.81, "ωB97M-V": 1.09}, {"member": "(0001), at a surface Si atom", "r²SCAN+rVV10": 0.85, "CCSD(T) on a cluster": 1.18, "HSE06-D3(BJ)": 0.98, "rev-vdW-DF2": 0.7, "RPBE": 0.78, "ωB97M-V on a cluster": 1.16}, {"member": "(11-20), at a surface Si atom", "note": "Its radical was aimed by rule.", "r²SCAN+rVV10": 0.78, "CCSD(T) on a cluster": 1.1, "HSE06-D3(BJ)": 0.91, "rev-vdW-DF2": 0.65, "RPBE": 0.7, "ωB97M-V on a cluster": 1.08}], "agreement": {"margin": 0.03, "all methods but CCSD(T) on a cluster and RPBE and ωB97M-V on a cluster": {"on_each_member's_sign": {"agree": 4, "disagree": 0}, "on_each_pair's_order": {"agree": 4, "disagree": 0, "too_close_to_tell": 2}}, "all methods": {"on_each_member's_sign": {"agree": 4, "disagree": 0}, "on_each_pair's_order": {"agree": 1, "disagree": 2, "too_close_to_tell": 3}}, "HSE06-D3(BJ) against r²SCAN+rVV10": {"on_each_member's_sign": {"agree": 4, "disagree": 0}, "on_each_pair's_order": {"agree": 5, "disagree": 0, "too_close_to_tell": 1}, "mean_difference": 0.122, "mean_absolute_difference_as_percent_of_the_mean_size": 14.8, "mean_absolute_difference_in_changes_between_members_as_percent_of_their_mean_size": 21.4}, "rev-vdW-DF2 against r²SCAN+rVV10": {"on_each_member's_sign": {"agree": 4, "disagree": 0}, "on_each_pair's_order": {"agree": 4, "disagree": 0, "too_close_to_tell": 2}, "mean_difference": -0.113, "mean_absolute_difference_as_percent_of_the_mean_size": 13.6, "mean_absolute_difference_in_changes_between_members_as_percent_of_their_mean_size": 73.8}, "ωB97M-V against r²SCAN+rVV10": {"on_each_member's_sign": {"agree": 2, "disagree": 0}, "on_each_pair's_order": {"agree": 1, "disagree": 0}, "mean_difference": 0.22, "mean_absolute_difference_as_percent_of_the_mean_size": 26.0, "mean_absolute_difference_in_changes_between_members_as_percent_of_their_mean_size": 54.5}, "CCSD(T) on a cluster against r²SCAN+rVV10": {"on_each_member's_sign": {"agree": 4, "disagree": 0}, "on_each_pair's_order": {"agree": 2, "disagree": 2, "too_close_to_tell": 2}, "mean_difference": 0.26, "mean_absolute_difference_as_percent_of_the_mean_size": 31.3, "mean_absolute_difference_in_changes_between_members_as_percent_of_their_mean_size": 157.1}, "RPBE against r²SCAN+rVV10": {"on_each_member's_sign": {"agree": 4, "disagree": 0}, "on_each_pair's_order": {"agree": 4, "disagree": 0, "too_close_to_tell": 2}, "mean_difference": -0.105, "mean_absolute_difference_as_percent_of_the_mean_size": 12.7, "mean_absolute_difference_in_changes_between_members_as_percent_of_their_mean_size": 81.0}, "ωB97M-V on a cluster against r²SCAN+rVV10": {"on_each_member's_sign": {"agree": 2, "disagree": 0}, "on_each_pair's_order": {"agree": 1, "disagree": 0}, "mean_difference": 0.305, "mean_absolute_difference_as_percent_of_the_mean_size": 37.4, "mean_absolute_difference_in_changes_between_members_as_percent_of_their_mean_size": 14.3}}}, {"quantity": "the largest rise on the whole way from the reactants to the products, any desorption included, in eV", "methods_and_checks": ["Plane-wave PAW DFT on slabs in the DFT code, with no zero-point terms. A learned potential proposed the structures, r²SCAN+rVV10 converged them, and any other method is a single point on those. This sort of step missed our check against measurements. Against 3 measured activation energies for an H atom to take hydrogen from silicon or diamond, with zero-point terms added and the lowest of our mechanisms for each, r²SCAN+rVV10 was off by 0.15 eV on average (131% of their mean size), and too low in each. Most of that error is diamond's, as silicon has almost no barrier. RPBE has no dispersion term, so can put a state that dispersion binds, as it does a large adsorbed molecule, far too high. The methods' agreement is therefore also counted without it. A value “on a cluster” is a hybrid's on the slab, corrected to the named method on a cluster that is cut from it, and so isn't independent of that hybrid's."], "members": [{"member": "(000-1) with bilayer steps, at a surface Si atom at a step's edge", "note": "Its radical was aimed by rule.", "r²SCAN+rVV10": 0.79, "CCSD(T) on a cluster": 1.05, "HSE06-D3(BJ)": 0.89, "rev-vdW-DF2": 0.67, "RPBE": 0.69, "ωB97M-V": 1.07}, {"member": "(0001) with bilayer steps, at a surface C atom at a step's edge", "note": "Its radical was aimed by rule.", "r²SCAN+rVV10": 0.9, "CCSD(T) on a cluster": 1.11, "HSE06-D3(BJ)": 1.03, "rev-vdW-DF2": 0.85, "RPBE": 0.91, "ωB97M-V": 1.19}, {"member": "(0001), at a surface Si atom", "r²SCAN+rVV10": 0.85, "CCSD(T) on a cluster": 1.18, "HSE06-D3(BJ)": 0.98, "rev-vdW-DF2": 0.7, "RPBE": 0.78, "ωB97M-V on a cluster": 1.16}, {"member": "(11-20), at a surface Si atom", "note": "Its radical was aimed by rule.", "r²SCAN+rVV10": 0.78, "CCSD(T) on a cluster": 1.1, "HSE06-D3(BJ)": 0.91, "rev-vdW-DF2": 0.65, "RPBE": 0.74, "ωB97M-V on a cluster": 1.11}], "agreement": {"margin": 0.03, "all methods but CCSD(T) on a cluster and RPBE and ωB97M-V on a cluster": {"on_each_member's_sign": {"agree": 4, "disagree": 0}, "on_each_pair's_order": {"agree": 4, "disagree": 0, "too_close_to_tell": 2}}, "all methods": {"on_each_member's_sign": {"agree": 4, "disagree": 0}, "on_each_pair's_order": {"agree": 2, "disagree": 1, "too_close_to_tell": 3}}, "HSE06-D3(BJ) against r²SCAN+rVV10": {"on_each_member's_sign": {"agree": 4, "disagree": 0}, "on_each_pair's_order": {"agree": 5, "disagree": 0, "too_close_to_tell": 1}, "mean_difference": 0.122, "mean_absolute_difference_as_percent_of_the_mean_size": 14.8, "mean_absolute_difference_in_changes_between_members_as_percent_of_their_mean_size": 21.4}, "rev-vdW-DF2 against r²SCAN+rVV10": {"on_each_member's_sign": {"agree": 4, "disagree": 0}, "on_each_pair's_order": {"agree": 4, "disagree": 0, "too_close_to_tell": 2}, "mean_difference": -0.113, "mean_absolute_difference_as_percent_of_the_mean_size": 13.6, "mean_absolute_difference_in_changes_between_members_as_percent_of_their_mean_size": 73.8}, "ωB97M-V against r²SCAN+rVV10": {"on_each_member's_sign": {"agree": 2, "disagree": 0}, "on_each_pair's_order": {"agree": 1, "disagree": 0}, "mean_difference": 0.285, "mean_absolute_difference_as_percent_of_the_mean_size": 33.7, "mean_absolute_difference_in_changes_between_members_as_percent_of_their_mean_size": 9.1}, "CCSD(T) on a cluster against r²SCAN+rVV10": {"on_each_member's_sign": {"agree": 4, "disagree": 0}, "on_each_pair's_order": {"agree": 3, "disagree": 1, "too_close_to_tell": 2}, "mean_difference": 0.28, "mean_absolute_difference_as_percent_of_the_mean_size": 33.7, "mean_absolute_difference_in_changes_between_members_as_percent_of_their_mean_size": 100.0}, "RPBE against r²SCAN+rVV10": {"on_each_member's_sign": {"agree": 4, "disagree": 0}, "on_each_pair's_order": {"agree": 5, "disagree": 0, "too_close_to_tell": 1}, "mean_difference": -0.05, "mean_absolute_difference_as_percent_of_the_mean_size": 6.6, "mean_absolute_difference_in_changes_between_members_as_percent_of_their_mean_size": 85.7}, "ωB97M-V on a cluster against r²SCAN+rVV10": {"on_each_member's_sign": {"agree": 2, "disagree": 0}, "on_each_pair's_order": {"agree": 1, "disagree": 0}, "mean_difference": 0.32, "mean_absolute_difference_as_percent_of_the_mean_size": 39.3, "mean_absolute_difference_in_changes_between_members_as_percent_of_their_mean_size": 28.6}}}, {"quantity": "the saddle's energy from the gas, in eV", "methods_and_checks": ["Plane-wave PAW DFT on slabs in the DFT code, with no zero-point terms. A learned potential proposed the structures, r²SCAN+rVV10 converged them, and any other method is a single point on those. This sort of step missed our check against measurements. Against 3 measured activation energies for an H atom to take hydrogen from silicon or diamond, with zero-point terms added and the lowest of our mechanisms for each, r²SCAN+rVV10 was off by 0.15 eV on average (131% of their mean size), and too low in each. Most of that error is diamond's, as silicon has almost no barrier. RPBE has no dispersion term, so can put a state that dispersion binds, as it does a large adsorbed molecule, far too high. The methods' agreement is therefore also counted without it. A value “on a cluster” is a hybrid's on the slab, corrected to the named method on a cluster that is cut from it, and so isn't independent of that hybrid's."], "members": [{"member": "(000-1) with bilayer steps, at a surface Si atom at a step's edge", "note": "Its radical was aimed by rule.", "r²SCAN+rVV10": 0.7, "CCSD(T) on a cluster": 1.05, "HSE06-D3(BJ)": 0.85, "rev-vdW-DF2": 0.57, "RPBE": 0.69, "ωB97M-V": 1.07}, {"member": "(0001) with bilayer steps, at a surface C atom at a step's edge", "note": "Its radical was aimed by rule.", "r²SCAN+rVV10": 0.8, "CCSD(T) on a cluster": 1.11, "HSE06-D3(BJ)": 1.03, "rev-vdW-DF2": 0.75, "RPBE": 0.91, "ωB97M-V": 1.19}, {"member": "(0001), at a surface Si atom", "r²SCAN+rVV10": 0.82, "CCSD(T) on a cluster": 1.16, "HSE06-D3(BJ)": 0.96, "rev-vdW-DF2": 0.67, "RPBE": 0.8, "ωB97M-V on a cluster": 1.17}, {"member": "(11-20), at a surface Si atom", "note": "Its radical was aimed by rule.", "r²SCAN+rVV10": 0.75, "CCSD(T) on a cluster": 1.09, "HSE06-D3(BJ)": 0.9, "rev-vdW-DF2": 0.62, "RPBE": 0.74, "ωB97M-V": 1.12, "ωB97M-V on a cluster": 1.11}], "agreement": {"margin": 0.03, "all methods but CCSD(T) on a cluster and RPBE and ωB97M-V on a cluster": {"on_each_member's_sign": {"agree": 4, "disagree": 0}, "on_each_pair's_order": {"agree": 5, "disagree": 0, "too_close_to_tell": 1}}, "all methods": {"on_each_member's_sign": {"agree": 4, "disagree": 0}, "on_each_pair's_order": {"agree": 4, "disagree": 1, "too_close_to_tell": 1}}, "HSE06-D3(BJ) against r²SCAN+rVV10": {"on_each_member's_sign": {"agree": 4, "disagree": 0}, "on_each_pair's_order": {"agree": 5, "disagree": 0, "too_close_to_tell": 1}, "mean_difference": 0.168, "mean_absolute_difference_as_percent_of_the_mean_size": 21.8, "mean_absolute_difference_in_changes_between_members_as_percent_of_their_mean_size": 65.9}, "rev-vdW-DF2 against r²SCAN+rVV10": {"on_each_member's_sign": {"agree": 4, "disagree": 0}, "on_each_pair's_order": {"agree": 5, "disagree": 0, "too_close_to_tell": 1}, "mean_difference": -0.115, "mean_absolute_difference_as_percent_of_the_mean_size": 15.0, "mean_absolute_difference_in_changes_between_members_as_percent_of_their_mean_size": 73.2}, "ωB97M-V against r²SCAN+rVV10": {"on_each_member's_sign": {"agree": 3, "disagree": 0}, "on_each_pair's_order": {"agree": 3, "disagree": 0}, "mean_difference": 0.377, "mean_absolute_difference_as_percent_of_the_mean_size": 50.2, "mean_absolute_difference_in_changes_between_members_as_percent_of_their_mean_size": 20.0}, "CCSD(T) on a cluster against r²SCAN+rVV10": {"on_each_member's_sign": {"agree": 4, "disagree": 0}, "on_each_pair's_order": {"agree": 4, "disagree": 0, "too_close_to_tell": 2}, "mean_difference": 0.335, "mean_absolute_difference_as_percent_of_the_mean_size": 43.6, "mean_absolute_difference_in_changes_between_members_as_percent_of_their_mean_size": 29.3}, "RPBE against r²SCAN+rVV10": {"on_each_member's_sign": {"agree": 4, "disagree": 0}, "on_each_pair's_order": {"agree": 5, "disagree": 0, "too_close_to_tell": 1}, "mean_difference": 0.0175, "mean_absolute_difference_as_percent_of_the_mean_size": 4.9, "mean_absolute_difference_in_changes_between_members_as_percent_of_their_mean_size": 95.1}, "ωB97M-V on a cluster against r²SCAN+rVV10": {"on_each_member's_sign": {"agree": 2, "disagree": 0}, "on_each_pair's_order": {"agree": 1, "disagree": 0}, "mean_difference": 0.355, "mean_absolute_difference_as_percent_of_the_mean_size": 45.2, "mean_absolute_difference_in_changes_between_members_as_percent_of_their_mean_size": 14.3}}}, {"quantity": "the adsorption energy, in eV", "methods_and_checks": ["Plane-wave PAW DFT on slabs in the DFT code, with no zero-point terms. A learned potential proposed the structures, r²SCAN+rVV10 converged them, and any other method is a single point on those. This sort of step missed our check against measurements. Against 3 measured activation energies for an H atom to take hydrogen from silicon or diamond, with zero-point terms added and the lowest of our mechanisms for each, r²SCAN+rVV10 was off by 0.15 eV on average (131% of their mean size), and too low in each. Most of that error is diamond's, as silicon has almost no barrier. RPBE has no dispersion term, so can put a state that dispersion binds, as it does a large adsorbed molecule, far too high. The methods' agreement is therefore also counted without it. A value “on a cluster” is a hybrid's on the slab, corrected to the named method on a cluster that is cut from it, and so isn't independent of that hybrid's."], "members": [{"member": "(000-1) with bilayer steps, at a surface Si atom at a step's edge", "note": "Its radical was aimed by rule.", "r²SCAN+rVV10": -0.1, "CCSD(T) on a cluster": -0.01, "HSE06-D3(BJ)": -0.05, "rev-vdW-DF2": -0.1, "RPBE": 0.08, "ωB97M-V": 0.02}, {"member": "(0001) with bilayer steps, at a surface C atom at a step's edge", "note": "Its radical was aimed by rule.", "r²SCAN+rVV10": -0.1, "CCSD(T) on a cluster": 0.08, "HSE06-D3(BJ)": 0.0, "rev-vdW-DF2": -0.1, "RPBE": 0.1, "ωB97M-V": 0.09}, {"member": "(0001), at a surface Si atom", "r²SCAN+rVV10": -0.03, "CCSD(T) on a cluster": -0.02, "HSE06-D3(BJ)": -0.02, "rev-vdW-DF2": -0.03, "RPBE": 0.02, "ωB97M-V on a cluster": 0.01}, {"member": "(11-20), at a surface Si atom", "note": "Its radical was aimed by rule.", "r²SCAN+rVV10": -0.03, "CCSD(T) on a cluster": -0.01, "HSE06-D3(BJ)": -0.01, "rev-vdW-DF2": -0.03, "RPBE": 0.04, "ωB97M-V on a cluster": 0.03}], "agreement": {"margin": 0.03, "all methods but CCSD(T) on a cluster and RPBE and ωB97M-V on a cluster": {"on_each_member's_sign": {"agree": 0, "disagree": 1, "too_close_to_tell": 3}, "on_each_pair's_order": {"agree": 1, "disagree": 0, "too_close_to_tell": 5}}, "all methods": {"on_each_member's_sign": {"agree": 0, "disagree": 2, "too_close_to_tell": 2}, "on_each_pair's_order": {"agree": 0, "disagree": 4, "too_close_to_tell": 2}}, "HSE06-D3(BJ) against r²SCAN+rVV10": {"on_each_member's_sign": {"agree": 1, "disagree": 0, "too_close_to_tell": 3}, "on_each_pair's_order": {"agree": 1, "disagree": 0, "too_close_to_tell": 5}, "mean_difference": 0.045, "mean_absolute_difference_as_percent_of_the_mean_size": 69.2, "mean_absolute_difference_in_changes_between_members_as_percent_of_their_mean_size": 107.1}, "rev-vdW-DF2 against r²SCAN+rVV10": {"on_each_member's_sign": {"agree": 2, "disagree": 0, "too_close_to_tell": 2}, "on_each_pair's_order": {"agree": 4, "disagree": 0, "too_close_to_tell": 2}, "mean_difference": 0.0, "mean_absolute_difference_as_percent_of_the_mean_size": 0.0, "mean_absolute_difference_in_changes_between_members_as_percent_of_their_mean_size": 0.0}, "ωB97M-V against r²SCAN+rVV10": {"on_each_member's_sign": {"agree": 0, "disagree": 1, "too_close_to_tell": 1}, "on_each_pair's_order": {"agree": 0, "disagree": 0, "too_close_to_tell": 1}, "mean_difference": 0.155, "mean_absolute_difference_as_percent_of_the_mean_size": 155.0, "mean_absolute_difference_in_changes_between_members_as_percent_of_their_mean_size": null}, "CCSD(T) on a cluster against r²SCAN+rVV10": {"on_each_member's_sign": {"agree": 0, "disagree": 1, "too_close_to_tell": 3}, "on_each_pair's_order": {"agree": 0, "disagree": 2, "too_close_to_tell": 4}, "mean_difference": 0.075, "mean_absolute_difference_as_percent_of_the_mean_size": 115.4, "mean_absolute_difference_in_changes_between_members_as_percent_of_their_mean_size": 207.1}, "RPBE against r²SCAN+rVV10": {"on_each_member's_sign": {"agree": 0, "disagree": 2, "too_close_to_tell": 2}, "on_each_pair's_order": {"agree": 0, "disagree": 4, "too_close_to_tell": 2}, "mean_difference": 0.125, "mean_absolute_difference_as_percent_of_the_mean_size": 192.3, "mean_absolute_difference_in_changes_between_members_as_percent_of_their_mean_size": 200.0}, "ωB97M-V on a cluster against r²SCAN+rVV10": {"on_each_member's_sign": {"agree": 0, "disagree": 0, "too_close_to_tell": 2}, "on_each_pair's_order": {"agree": 0, "disagree": 0, "too_close_to_tell": 1}, "mean_difference": 0.05, "mean_absolute_difference_as_percent_of_the_mean_size": null, "mean_absolute_difference_in_changes_between_members_as_percent_of_their_mean_size": null}}}, {"quantity": "the reaction energy, in eV", "methods_and_checks": ["Plane-wave PAW DFT on slabs in the DFT code, with no zero-point terms. A learned potential proposed the structures, r²SCAN+rVV10 converged them, and any other method is a single point on those. This sort of step missed our check against measurements. Against 3 measured activation energies for an H atom to take hydrogen from silicon or diamond, with zero-point terms added and the lowest of our mechanisms for each, r²SCAN+rVV10 was off by 0.15 eV on average (131% of their mean size), and too low in each. Most of that error is diamond's, as silicon has almost no barrier. RPBE has no dispersion term, so can put a state that dispersion binds, as it does a large adsorbed molecule, far too high. The methods' agreement is therefore also counted without it. A value “on a cluster” is a hybrid's on the slab, corrected to the named method on a cluster that is cut from it, and so isn't independent of that hybrid's."], "members": [{"member": "(000-1) with bilayer steps, at a surface Si atom at a step's edge", "note": "Its radical was aimed by rule.", "r²SCAN+rVV10": -1.15, "CCSD(T) on a cluster": -0.98, "HSE06-D3(BJ)": -0.98, "rev-vdW-DF2": -1.24, "RPBE": -1.58, "ωB97M-V": -0.89}, {"member": "(0001) with bilayer steps, at a surface C atom at a step's edge", "note": "Its radical was aimed by rule.", "r²SCAN+rVV10": -1.49, "CCSD(T) on a cluster": -1.26, "HSE06-D3(BJ)": -1.23, "rev-vdW-DF2": -1.43, "RPBE": -1.87, "ωB97M-V": -1.23}, {"member": "(0001), at a surface Si atom", "r²SCAN+rVV10": -0.93, "CCSD(T) on a cluster": -0.72, "HSE06-D3(BJ)": -0.75, "rev-vdW-DF2": -1.03, "RPBE": -1.38, "ωB97M-V on a cluster": -0.63}, {"member": "(11-20), at a surface Si atom", "note": "Its radical was aimed by rule.", "r²SCAN+rVV10": -1.07, "CCSD(T) on a cluster": -0.86, "HSE06-D3(BJ)": -0.89, "rev-vdW-DF2": -1.17, "RPBE": -1.51, "ωB97M-V": -0.82, "ωB97M-V on a cluster": -0.78}], "agreement": {"margin": 0.03, "all methods but CCSD(T) on a cluster and RPBE and ωB97M-V on a cluster": {"on_each_member's_sign": {"agree": 4, "disagree": 0}, "on_each_pair's_order": {"agree": 6, "disagree": 0}}, "all methods": {"on_each_member's_sign": {"agree": 4, "disagree": 0}, "on_each_pair's_order": {"agree": 6, "disagree": 0}}, "HSE06-D3(BJ) against r²SCAN+rVV10": {"on_each_member's_sign": {"agree": 4, "disagree": 0}, "on_each_pair's_order": {"agree": 6, "disagree": 0}, "mean_difference": 0.198, "mean_absolute_difference_as_percent_of_the_mean_size": 17.0, "mean_absolute_difference_in_changes_between_members_as_percent_of_their_mean_size": 15.3}, "rev-vdW-DF2 against r²SCAN+rVV10": {"on_each_member's_sign": {"agree": 4, "disagree": 0}, "on_each_pair's_order": {"agree": 6, "disagree": 0}, "mean_difference": -0.0575, "mean_absolute_difference_as_percent_of_the_mean_size": 7.5, "mean_absolute_difference_in_changes_between_members_as_percent_of_their_mean_size": 27.8}, "ωB97M-V against r²SCAN+rVV10": {"on_each_member's_sign": {"agree": 3, "disagree": 0}, "on_each_pair's_order": {"agree": 3, "disagree": 0}, "mean_difference": 0.257, "mean_absolute_difference_as_percent_of_the_mean_size": 20.8, "mean_absolute_difference_in_changes_between_members_as_percent_of_their_mean_size": 2.4}, "CCSD(T) on a cluster against r²SCAN+rVV10": {"on_each_member's_sign": {"agree": 4, "disagree": 0}, "on_each_pair's_order": {"agree": 6, "disagree": 0}, "mean_difference": 0.205, "mean_absolute_difference_as_percent_of_the_mean_size": 17.7, "mean_absolute_difference_in_changes_between_members_as_percent_of_their_mean_size": 10.2}, "RPBE against r²SCAN+rVV10": {"on_each_member's_sign": {"agree": 4, "disagree": 0}, "on_each_pair's_order": {"agree": 6, "disagree": 0}, "mean_difference": -0.425, "mean_absolute_difference_as_percent_of_the_mean_size": 36.6, "mean_absolute_difference_in_changes_between_members_as_percent_of_their_mean_size": 12.5}, "ωB97M-V on a cluster against r²SCAN+rVV10": {"on_each_member's_sign": {"agree": 2, "disagree": 0}, "on_each_pair's_order": {"agree": 1, "disagree": 0}, "mean_difference": 0.295, "mean_absolute_difference_as_percent_of_the_mean_size": 29.5, "mean_absolute_difference_in_changes_between_members_as_percent_of_their_mean_size": 7.1}}}]}